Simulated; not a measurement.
{"formula": "Rb2PrErTe4", "space_group": "P2/m", "property": "refractive index and optical absorption", "method": {"name": "r²SCAN+rVV10 by independent particles, moved to HSE06's gap, without excitons, local fields, phonons or spin–orbit coupling", "program": "our DFT code", "known_error": "We have no test with 4f electrons held in the core, and in our tests on 54 other crystals with direct gaps over 1.2 eV, it missed the refractive index measured below the gap by 3% on average."}, "notes": ["If p, d or f levels of Te form a band edge, spin–orbit coupling mixes them, which can brighten a weak or forbidden transition, though not one that parity forbids, and can shrink the spread between polarisations. The 4f electrons of Pr and Er are held in the core, so every transition from or to them is missing, and the real crystal can absorb light below these onsets.", "The onsets share the error of HSE06's gap. In our tests on six semiconductors with 4f electrons in the core, HSE06's gap was narrower than the measured one, mostly an edge of absorption, by 0.35 eV on average and by up to 0.6.", "The remaining notes are on the crystal's structure and ground state.", "Pr and Er are calculated as trivalent, with their 4f electrons held in the core, so those moments and levels are left out. Their PAW files are pslibrary's, regenerated with an added f projector that was set by agreement with VASP.", "The gap in r²SCAN+rVV10 is typically 20 to 30% too narrow, by our tests.", "With spin–orbit coupling a gap in r²SCAN+rVV10 is usually too narrow, so it needn't be nearer the real one than the gap without.", "The ground state's values with spin–orbit coupling are our DFT code's without it, plus the changes that VASP finds in r²SCAN, since our DFT code can't add it with our PAW files that hold 4f electrons in the core."], "caution": "Some of these results are doubtful; see the notes after them.", "structure": {"cell": {"a": 7.877, "b": 4.541, "c": 8.842, "beta": 107.23}, "sites": [["Rb", "1a", 0, 0, 0], ["Rb", "1e", 0.5, 0.5, 0], ["Pr", "1f", 0, 0.5, 0.5], ["Er", "1g", 0.5, 0, 0.5], ["Te", "2m", 0.2463, 0, 0.7071], ["Te", "2n", 0.2762, 0.5, 0.2981]], "relaxed_in": "r²SCAN+rVV10", "starting_structure": "a calculated one from the Alexandria database"}, "values": {"refractive_index_at_long_wavelengths": 2.48, "electronic_permittivity": 6.17, "refractive_index_at_589_nm": 2.81, "refractive_index_at_589_nm_by_polarisation": {"perpendicular to the ab plane": 2.6, "along b": 2.92, "along a": 2.92}, "birefringence_at_long_wavelengths": 0.169, "birefringence_at_589_nm": 0.32, "abbe_number": null, "onset_of_direct_absorption_at_1_per_μm_eV": 2.58, "onset_above_band_gap_eV": 0.69, "onset_of_direct_absorption_at_10_per_μm_eV": 2.8, "direct_absorption_at_589_nm_per_μm": 0.18, "efficiency_of_an_ideal_solar_cell_0.5_μm_thick_by_direct_absorption_percent": 11.4}, "ground_state": {"method": "r²SCAN+rVV10", "program": "our DFT code", "energy_above_hull_meV_per_atom": 7, "magnetic_order_without_4f_moments": "none"}, "notes_on_the_results": {"notes": ["Every transition is moved up by 0.37 eV, which makes the least direct gap 1.90 eV, as in HSE06. That is also its band gap, to within 0.02 eV.", "The transition across r²SCAN+rVV10's least direct gap, at Γ, is weak: its Kane energy 2|p|²/m is 0.09 eV, as a mean over polarisations. That is summed over the 2 transitions within about 0.03 eV of the lowest. The first transition at that point whose mean Kane energy is 1 eV or more lies 0.87 eV higher.", "Direct absorption that is under 1 per μm, but can still matter in a thick piece, begins at the least direct gap of 1.90 eV.", "Some polarisation reaches 1 per μm at 2.35 eV, and at 2.73 eV all of them do, a spread of 0.37 eV. The first polarisation lies along b and the last at 5° from c, 90° apart.", "Up to 9 eV, the mean ε₂, smoothed by 0.1 eV, has peaks of 10 at 3.1 eV and 8.8 at 5.3 eV.", "Light of 589 nm lies above the direct gap, so the index there is the real part of a complex one, which we haven't tested and which can change fast with the wavelength. The mean index rises by 0.4411 from 656 to 486 nm, for an Abbe number of 4.1, which doesn't count, since the crystal absorbs at or near those wavelengths.", "Sunlight (AM1.5G) offers 17.2 mA/cm² above the band gap of 1.89 eV, of which a film 500 nm thick on a mirror, with no reflection at its front, absorbs 7.9. With only the radiative loss of a perfect absorber with that gap, a film's efficiency would be 11.4%.", "Spin–orbit coupling, which is left out, narrows the least direct gap by an estimated 0.30 eV, and may move the onsets by as much. The absorption at 589 nm could then be much stronger.", "The remaining notes are on the crystal's structure and ground state.", "The ground state's band edges weren't searched for again with spin–orbit coupling, so its gap with that may be too wide."]}, "run_times": {"this_property": ["Our DFT code, HSE06 single point with band energies (8 atoms, 45 k-points, bands at 5 k-points): 2.6 min on 16 vCPUs (Intel Xeon).", "Our DFT code, r²SCAN+rVV10 single point with independent-particle optics (8 atoms, 54 k-points, 114 bands, k·p interpolation between the k-points): 85 s on 4 vCPUs (Intel Xeon).", "Our DFT code, r²SCAN+rVV10 single point with independent-particle optics (8 atoms, 54 k-points, 1 k-point for the optics, 28 empty bands): 41 s on 4 vCPUs (Intel Xeon).", "Together these used 51 vCPU-minutes."]}}